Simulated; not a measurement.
{"formula": "AuBrF6", "space_group": "P2_1", "property": "Bader charges", "method": {"name": "r²SCAN+rVV10, with Bader's analysis of the density", "program": "our DFT code", "known_error": "In our tests on over 100 crystals, our DFT code's and VASP's mean charges of an element differed by 0.01 e in the median, and by about 0.3 e at most, in perchlorates, where our DFT code's match a calculation with all the electrons."}, "notes": ["Sites are numbered by element in the order of the structure's list, and are given only where an element's atoms differ by 0.05 e or more.", "A Bader charge is not an oxidation state: in a salt it's usually smaller, and in an alloy it also counts how the atoms share the space.", "Our own script averages the atoms' charges, and gives any maximum of the density on a bond between two like atoms of a non-metal or metalloid to those atoms.", "The values leave out spin–orbit coupling.", "The remaining notes are on the crystal's structure and ground state.", "In our tests on compounds of Rh, Ir, Pd, Pt or Au with oxygen or a halogen, the gap in r²SCAN+rVV10 was typically 30 to 50% narrower than HSE06's, which may itself be too wide."], "structure": {"cell": {"a": 5.158, "b": 5.658, "c": 8.436, "beta": 99.61}, "sites": [["Au", "2a", 0.2521, 0, 0.4056], ["Br", "2a", 0.0317, 0.9854, 0.8312], ["F", "2a", 0.1743, 0.8181, 0.2033], ["F", "2a", 0.1994, 0.7143, 0.871], ["F", "2a", 0.2069, 0.7257, 0.5302], ["F", "2a", 0.3013, 0.2798, 0.2745], ["F", "2a", 0.3076, 0.1446, 0.9267], ["F", "2a", 0.3293, 0.1866, 0.596]], "relaxed_in": "r²SCAN+rVV10", "starting_structure": "a calculated one from the Materials Project"}, "values": {"mean_charges_e": {"Au": 1.57, "Br": 1.61, "F": -0.53}, "charges_of_unlike_sites_e": {"F1": -0.56, "F2": -0.49, "F3": -0.56, "F4": -0.55, "F5": -0.48, "F6": -0.55}, "mean_basin_volumes_Å3": {"Au": 16.9, "Br": 17.0, "F": 14.3}}, "ground_state": {"method": "r²SCAN+rVV10", "program": "our DFT code", "energy_above_hull_meV_per_atom": 0, "magnetic_order": "none"}, "run_times": {"this_property": ["Our DFT code, r²SCAN+rVV10 single point with Bader charges (16 atoms, 168 k-points): 20 s on 16 vCPUs (AMD EPYC)."]}}